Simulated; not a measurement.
{"material": "amorphous Hf₈₃Al₁₇ oxide", "family": "amorphous high-κ oxides", "design": {"base": "Hf", "second": "Al", "second_percent": 17, "third": null, "third_percent": 0, "fourth": null, "fourth_percent": 0, "nitrogen": 0}, "nominal_atomic_percent": {"Al": 5.83, "Hf": 28.47, "O": 65.69}, "method": "The learned potential PET-MAD-S 1.6 cooled 6 melts of about 102 atoms (starting temperature 4100 to 4500 K) at 90 to 98 K/ps, with its pressure corrected to DFT's, to 45% of their starting temperature, and then to 300 K in a few ps. r²SCAN+rVV10 then relaxed each glass's atoms and volume at 0 K. Springs kept the hot anions from pairing. So fast a quench leaves more disorder than a real glass has, and the composition may really crystallise or unmix. VASP then calculated the cells in r²SCAN+rVV10 at one k-point, without spin. A learned potential proposes how the ions follow a strain or a field, and directions in which it slides are pinned. That can leave one cell's modulus a fifth too high. The moduli are Voigt's averages, an upper bound. Neighbours are counted within 1.32 times the cation's usual distance to its three nearest anions, and their means are over the cations. The mean bond length averages each kind of bond's median. The formation energy is from the elements' crystals and molecules, with no correction. The electrons' responses are plain r²SCAN's. The spectrum is of independent electrons on a finer mesh, with the empty bands raised by HSE06's shift. Tauc's line is fitted where α is 30,000 to 200,000 per cm, and no gap is given where it ends well below the cells' lowest transitions. The index is at 633 nm, from ε∞ in a finite field, with that spectrum's dispersion.", "check_against_measurements": {"summary": "Against measurements on dense films and bulk glasses of oxides and oxynitrides, this method's mean error, and its root-mean-square error in a change, were: density 1% low and 5% (45 cases); Young's modulus 18% low and 21% (29 cases); index 1% high and 3% (34 cases); dielectric constant κ 3% low and 37% (76 cases); Tauc gap 13% low and 23% (31 cases, and 1 with no value). Over amorphous materials of all sorts, they were 1% high and 2% for 50 bond lengths, and 1% high and 13% for 53 coordination numbers. No formation energy or thermal conductivity was compared.", "properties": {"density": {"bar": "met", "least_change_taken_as_resolved": "12%"}, "Young's modulus": {"bar": "missed, with an error in a change of 21% (23% among films), against a bar of 11% and 64% for predicting no change", "least_change_taken_as_resolved": "26%"}, "refractive index": {"bar": "missed, with an error in a change of 4.1% among films, against a bar of 3.5% and 19% for predicting no change", "least_change_taken_as_resolved": "7%"}, "dielectric constant κ": {"bar": "missed, with an error in a change of 37% (45% among films), against a bar of 15% and 90% for predicting no change", "least_change_taken_as_resolved": "57%"}, "Tauc gap": {"bar": "missed, with an error in a change of 23%, against a bar of 9% and 39% for predicting no change", "least_change_taken_as_resolved": "26%"}, "mean bond length": {"bar": "missed, with an error in a change of 2.7% among films, against a bar of 2% and 22% for predicting no change", "least_change_taken_as_resolved": "4%"}, "mean coordination number": {"bar": "missed, with an error in a change of 13% (15% among films), against a bar of 10% and 69% for predicting no change", "least_change_taken_as_resolved": "17%"}}}, "density_g_per_cm3": {"mean": 8.753, "standard_error": 0.068, "cells": 6}, "youngs_modulus_gpa": {"mean": 169.045, "standard_error": 5.367, "cells": 6}, "refractive_index": {"mean": 2.049, "standard_error": 0.007, "cells": 4}, "static_dielectric_constant": {"mean": 17.377, "standard_error": 0.547, "cells": 4}, "tauc_gap_ev": {"mean": 5.514, "standard_error": 0.06, "cells": 4}, "mean_coordination": {"mean": 6.167, "standard_error": 0.058, "cells": 6}, "mean_bond_length_angstrom": {"mean": 2.068, "standard_error": 0.005, "cells": 6}, "formation_energy_ev_per_atom": {"mean": -3.66, "standard_error": 0.004, "cells": 6}, "neighbours": {"Al": {"O": {"number": 4.722, "median_distance_angstrom": 1.815}}, "Hf": {"O": {"number": 6.468, "median_distance_angstrom": 2.106}}, "O": {"Al": {"number": 0.425, "median_distance_angstrom": 1.815}, "Hf": {"number": 2.798, "median_distance_angstrom": 2.106}}}, "spectrum": {"note": "Near and below the gap it includes the defect states that so fast a quench leaves.", "photon_energy_ev": [4.5, 5.0, 5.5, 6.0, 6.5, 7.0, 7.5, 8.0, 8.5], "epsilon_2": [0.0, 0.0, 0.032, 0.293, 1.054, 2.292, 3.73, 4.697, 5.111]}, "notes_on_the_results": {"remarks": ["HSE06's highest filled and lowest empty levels at Γ, which may be a defect's, lie 5.37, 5.32, 5.53, 5.52 eV apart in the cells. It puts the six levels on each side of the gap 1.12 eV further apart, on average, than r²SCAN does.", "Tauc's line is fitted to the cells' mean r²SCAN spectrum of independent electrons, raised by that much, where α is 30,000 to 200,000 cm⁻¹. α first reaches 10,000 cm⁻¹ at 5.75 eV and 100,000 cm⁻¹ at 6.40 eV.", "The cells' own indices are 2.067, 2.051, 2.042, 2.037, and those cells' mean density is 8.762 g/cm³."]}, "run_times": ["melt and quench on the learned potential PET-MAD-S 1.6, 4 runs (99 to 102 atoms): 5,685 to 7,754 s each on 4 vCPUs (AMD EPYC).", "r²SCAN+rVV10 relaxation in VASP, 6 runs (99 to 102 atoms): 296 to 862 s each on 16 vCPUs (AMD EPYC, Intel Xeon).", "r²SCAN response to a field in VASP, 4 runs (99 to 102 atoms): 905 to 1,608 s each on 16 vCPUs (AMD EPYC, Intel Xeon).", "r²SCAN+rVV10 force constants in VASP, 4 runs (99 to 102 atoms): 499 to 977 s each on 16 vCPUs (AMD EPYC).", "r²SCAN+rVV10 elastic constants in VASP, 6 runs (99 to 102 atoms): 749 to 1,964 s each on 16 vCPUs (AMD EPYC, Intel Xeon).", "HSE06 levels in VASP, 4 runs (99 to 102 atoms): 165 to 291 s each on 16 vCPUs (AMD EPYC, Intel Xeon).", "r²SCAN optical spectrum in VASP, 4 runs (99 to 102 atoms): 588 to 995 s each on 16 vCPUs (AMD EPYC, Intel Xeon).", "melt and quench on the learned potential PET-MAD-S 1.6 (with VASP's single points, to correct its pressure), 2 runs (102 atoms): 5,303 to 6,461 s each on 4 vCPUs (Intel Xeon)."]}